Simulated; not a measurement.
{"film": "amorphous In–Zn oxide (In:Zn = 1:5)", "defect": "one F in place of an O", "series": "F atoms in place of O in amorphous In–Zn oxide (In:Zn = 1:5), from site to site", "method": "Plane-wave PAW DFT in our DFT code, at the one k-point (¼, ¼, ¼) and at the film's own fixed lattice. r²SCAN found the structures, with the middle of a smooth cutoff at 330 eV in the searches and then at 540 eV. HSE06, DD-PBE0 and HISS are single points at those structures, at 510 eV. DD-PBE0 has 1/ε∞ = 0.253 of exact exchange, by the film's calculated ε∞, and HISS is a double range-separated hybrid. An even number of electrons was relaxed without spin, and then tested for a lower magnetic state in r²SCAN, but not in the hybrids. \"HSE06, relaxed\" is no single point, but has each structure converged again in HSE06. At each charge DFT relaxed starting structures about the site. Where a first round of those gave a form of the wanted sort, with an even number of electrons, a learned potential proposed more. The lowest form of that sort was taken, which needn't be the lowest in the cell. Where hops were searched, it then settled, step by step, into any lower minimum that it reaches with its charge kept, either over less than 0.2 eV or, if that minimum is no hop away, by a way no higher than its lowest hop. The film wasn't annealed about it. At +1 it's the ion F⁻ at the chosen O's site, or within 2.5 Å of it. At −1, r²SCAN searched for a form that traps two further electrons on metals, of which one lies within 4.2 Å of that site or of the ion. Where there is none, or the level (+1/−1) lies over the conduction edge, it's a shallow donor as far as this search shows, and any such trap is at most metastable. Its starts had the ion at or beside its site, so that form and level are for an ion that has had no time to diffuse away. Parting into a neutral vacancy and a distant ion is often lower, and is estimated apart, where both were calculated. That adds the vacancy's formation energy to that of the added ion that is its cell's lowest in r²SCAN, with no interaction or barrier. Charge 0 wasn't searched, since all three traps of one electron that we tested gave it to the band in a larger cell. A formation energy has the Fermi level at the same method's conduction edge, counts F from ½F₂ and O from ½O₂ at rest, and has Kumagai and Oba's correction for a charge's images. A level (q/q′) is the Fermi level at which those charges' lowest forms tie. Unless they say otherwise, levels are counted from the same method's conduction edge in the perfect cell, with its atoms at rest, so a positive one is in the band. The valence edge is that cell's highest filled level, and a level under it means that the holes would rather be in the band. Two charges' forms may lie at different places, and what is calculated from both then includes the energy of that move. The edges are from a 2×2×2 mesh through Γ. Electrons that spread over more than a quarter of the atoms are the band's, and give no value. Atoms' charges and spins, lengths and harmonic wavenumbers are r²SCAN's, the last with all but the defect's own atoms held. A free energy adds the ideal gases, those atoms' modes and an O₂'s spin states, less the chosen O's three modes for each O of the film that those atoms include or replace, and no other change in the film's vibrations or edges. To see whether the glass itself had relaxed, each of r²SCAN's forms was undone and relaxed, which can miss a gain. A form one hop away wasn't, and may include one. It's the end of a hop that was recorded, and others may end lower. In, Ga and Zn count as bonded to O, F or N within 2.65, 2.35 and 2.5 Å, and to Cl within 0.35 more. Two anions are bonded within 2.1 Å, or 2.3 with Cl. A metal's count of O leaves out an added O₂. Its bond to O is broken or made if it passes that length by 0.15 Å on both sides. Coordinates are in Å from the middle of the defect's anions, or from the O that has most of a lone hole, as are a form's distances to the chosen site and to other forms. The film's change leaves out any atom that is added or taken out, with its bonds.", "film's_making": "The film is modelled by 6 cubic, periodic and stoichiometric cells of 150 atoms, with no surface and no hydrogen of their own. A learned potential cooled each from a melt, at 30 K/ps from 1,900 to 700 K, at no pressure. Most compositions were cooled more slowly, but those like this one then tend to crystallise. 2 more of this film's cells were dropped for beginning to crystallise. r²SCAN relaxed the cells to zero pressure, though a cube keeps a shear stress of about 1 GPa, and aged them: it put a vacancy (neutral, and +2) or a proton at each O, or a hydride beside each metal atom, relaxed, undid that and relaxed again, and kept any form that was over 0.04 eV lower with no O–O or metal–metal bond. A wider search can still find lower ones. A sputtered or ALD film isn't made so, and its structure may differ.", "known_errors": "At 30 sites of ten such defects in three compositions, r²SCAN's search was repeated with up to twice the starts and other random shakes. Of their 55 forms, 51 kept their energy within 0.05 eV. The other four differed by 0.3 to 0.5 eV (20 to 35% of r²SCAN's mean gap), two each way, so a search can miss a lower form. The two that fell were among the five traps beside F or Cl, so the level (+1/−1) may well be too high, there by 0.15 eV. In cells four times as large, relaxed again in r²SCAN at the lower cutoff and with no new search, 55 formation energies moved by 0.13 eV, and 39 levels by 0.12 (root mean squares; both about 9% of that gap). Those of charged added O, of two holes and of two trapped electrons moved by up to 0.5. At the same structures, 16 r²SCAN levels differed in VASP by 0.04 eV, and 47 formation energies by 0.08 (root mean squares; 3 and 6% of that gap). From each method's conduction edge, 27 two-electron levels of added O, and of N, F or Cl in an O's place, lay on average 0.60 eV higher in r²SCAN than in the RPA with G₀W₀'s edge, and 0.42 higher in HSE06 (20 and 14% of G₀W₀'s gap). DD-PBE0's and HISS's differed from the RPA's by 2 and 4% of it (root mean squares).", "lab_check": "No energy or level of this defect in an amorphous film was compared with a measurement, so those and their trends with composition are unchecked. In crystals, the enthalpies of making ZnF₂ and GaF₃ from their metals' oxides and F₂, with O₂ given off, were compared with measured ones, at 298 K and with r²SCAN's harmonic modes. HSE06's were 2.5% off (0.05 eV for each F; a root mean square), within our bar of 0.2 eV, r²SCAN's and DD-PBE0's 3%, and HISS's 6%. In crystalline In₂O₃ and ZnO, r²SCAN's search found no form that traps further electrons. That agrees with measured films of In₂O₃ and (Mg,Zn)O, in which F is a shallow donor, though most of their F gives no carrier. HSE06's gap of amorphous InGaZnO₄ is 21% under measured ones, and DD-PBE0's and HISS's are 8 to 9% over.", "cell": {"atoms": "In12 Zn60 O78", "side_Å": 12.29, "film's_density_g/cm³": 5.92}, "site": "cell 4, site 115 (Zn4), an O that was chosen at random, apart from its cell's others", "that_O_in_the_perfect_film": {"its_metals_(and_how_many_O_each_has)": "Zn at 1.95 Å (4 O), Zn at 1.96 Å (4 O), Zn at 1.96 Å (4 O), Zn at 2.01 Å (4 O)", "Bader_charge_e": -1.27, "electron's_potential_energy_over_the_mean_at_O_eV": -0.16, "atoms_within_3.5_Å_of_it_xyz": "O 0.00 0.00 0.00; Zn 0.51 -0.74 -1.73; Zn -1.46 -1.03 0.81; Zn -0.58 1.85 -0.33; Zn 1.68 0.27 1.07; O -1.55 0.02 2.48; O 0.88 -2.65 -1.15; O -0.17 2.14 -2.19; O 1.69 -1.32 2.20; O 2.81 1.38 -0.03; O -2.59 -1.70 -0.72; O 2.23 0.02 -2.29; Zn 1.73 1.89 -1.97; O -2.32 2.37 0.35; O -0.84 -1.29 -3.08; O 0.33 3.36 0.71; O 1.45 1.27 2.87"}, "cell's_gap_eV": {"r²SCAN": 0.86, "HSE06": 1.97, "DD-PBE0": 2.69, "HISS": 2.86, "HSE06, relaxed": 2.02}, "calculated_static_permittivity_in_the_correction": 12.1, "charges": [{"charge": "+1", "starting_structures": "26", "it_is": "a fluoride ion", "its_anions": [{"atom": "F", "its_metals_(and_how_many_O_each_has)": "Zn at 2.02 Å (3 O), Zn at 2.02 Å (3 O), Zn at 2.26 Å (4 O), Zn at 2.27 Å (3 O)", "Bader_charge_e": -0.8}], "from_the_chosen_site_Å": 0.32, "film's_change": {"furthest_move": "O by 1.08 Å", "move_over_0.5_Å": "2 O and 1 Zn", "bonds_broken": "2 Zn–O", "bonds_made": "1 Zn–O"}, "atoms_within_3.5_Å_xyz": "F 0.00 0.00 0.00; Zn -0.55 1.93 -0.25; Zn 0.67 -1.01 -1.62; Zn -1.24 -1.43 1.23; Zn 1.76 -0.06 1.43; O 0.75 -1.57 1.99; O -0.34 1.90 -2.14; O -2.38 -1.90 -0.39; O 2.29 -0.06 -2.05; O 0.95 -2.81 -0.89; O -1.62 -0.12 2.66; Zn 1.51 1.68 -2.30; O -2.27 2.22 0.57; O 3.06 0.92 0.60; O -0.77 -1.51 -2.83; O 0.38 3.19 0.95", "its_own_atoms'_wavenumbers_cm⁻¹": [360, 302, 169], "formation_energy_eV": {"r²SCAN": -1.06, "HSE06": -0.83, "DD-PBE0": -0.53, "HISS": -0.55, "HSE06, relaxed": -0.81}, "of_which_the_images'_correction_in_r²SCAN_eV": 0.13, "to_add_for_a_free_energy_eV": {"against": "1 bar of F₂ and 0.2 bar of O₂", "100 °C": -0.07}}, {"charge": "−1", "starting_structures": "47, of which 28 shared their charge with a band, or had no bond to hold it", "it_is": "a fluoride ion, with two electrons trapped near it", "its_anions": [{"atom": "F", "its_metals_(and_how_many_O_each_has)": "Zn at 1.99 Å (3 O), Zn at 2.06 Å (2 O), Zn at 2.24 Å (3 O), Zn at 2.43 Å (4 O)", "Bader_charge_e": -0.81}], "trapped_electrons": {"of_the_highest_filled_level": "Zn with 2 O has 16% (and gains 0.48 e), Zn with 3 O has 12% (and gains 0.34 e), Zn with 3 O has 10% (and gains 0.26 e)", "closest_of_those_metals": "Zn–Zn at 2.45 Å, against 3.26 in the perfect film"}, "from_the_chosen_site_Å": 0.44, "film's_change": {"furthest_move": "O by 1.79 Å", "move_over_0.5_Å": "5 O and 4 Zn", "bonds_broken": "7 Zn–O", "bonds_made": "1 In–O and 3 Zn–O"}, "atoms_within_3.5_Å_xyz": "F 0.00 0.00 0.00; Zn -0.55 1.91 -0.09; Zn 0.73 -1.07 -1.61; Zn 1.61 -0.08 1.55; Zn -1.42 -1.43 1.36; O 0.49 -1.49 2.10; O -0.37 2.05 -1.98; O 2.28 0.12 -1.96; O -2.51 -1.86 -0.23; O -0.89 -1.37 -2.70; Zn 1.45 1.80 -2.19; O -2.28 2.19 0.71; O 3.03 0.81 0.82; O -1.82 -0.11 2.79; O 0.38 3.17 1.12", "its_own_atoms'_wavenumbers_cm⁻¹": [365, 269, 157], "trapped_electrons'_Kohn–Sham_level_from_the_conduction_edge_eV": {"r²SCAN": 0.16, "HSE06": -0.35, "DD-PBE0": -1.01, "HISS": -0.76, "HSE06, relaxed": -0.46}, "formation_energy_eV": {"r²SCAN": 1.86, "HSE06": 1.87, "DD-PBE0": 1.57, "HISS": 1.81, "HSE06, relaxed": 1.84}, "of_which_the_images'_correction_in_r²SCAN_eV": 0.06, "to_add_for_a_free_energy_eV": {"against": "1 bar of F₂ and 0.2 bar of O₂"}}], "between_the_charges'_forms_in_r²SCAN_Å": {"+1 and −1": 0.2}, "levels_from_the_conduction_edge_eV": {"(+1/−1)": {"r²SCAN": 1.46, "HSE06": 1.35, "DD-PBE0": 1.05, "HISS": 1.18, "HSE06, relaxed": 1.33}}, "stablest_of_these_charges_at_the_conduction_edge,_before_any_hop": {"r²SCAN": "+1", "HSE06": "+1", "DD-PBE0": "+1", "HISS": "+1", "HSE06, relaxed": "+1"}, "those_methods_agree_on_it": true, "formation_energy_of_this_site's_bare_vacancy,_before_any_settling_elsewhere,_by_charge_eV": {"+2": {"r²SCAN": 2.69, "HSE06": 2.95, "DD-PBE0": 3.59, "HISS": 3.9, "HSE06, relaxed": 2.99}, "0": {"r²SCAN": 3.77, "HSE06": 3.64, "DD-PBE0": 3.66, "HISS": 4.12, "HSE06, relaxed": 3.63}}, "energy_of_filling_it_from_½F₂,_with_electrons_at_the_conduction_edge_eV": {"from charge 0 to +1": {"r²SCAN": -4.83, "HSE06": -4.47, "DD-PBE0": -4.19, "HISS": -4.67, "HSE06, relaxed": -4.44}, "from charge +2 to +1": {"r²SCAN": -3.75, "HSE06": -3.78, "DD-PBE0": -4.11, "HISS": -4.45, "HSE06, relaxed": -3.8}}, "if_it_parts_into_that_vacancy_and_a_distant_ion": {"added_ions_compared_in_this_cell": 2, "formation_energy_of_the_lowest_at_−1_eV": {"r²SCAN": -3.25, "HSE06": -3.25, "DD-PBE0": -3.59, "HISS": -4.07, "HSE06, relaxed": -3.27}, "its_sum_with_the_neutral_vacancy's_eV": {"r²SCAN": 0.53, "HSE06": 0.39, "DD-PBE0": 0.07, "HISS": 0.05, "HSE06, relaxed": 0.35}, "that_sum_over_the_searched_form_at_−1_eV": {"r²SCAN": -1.33, "HSE06": -1.48, "DD-PBE0": -1.5, "HISS": -1.75, "HSE06, relaxed": -1.49}, "level_(+1/−1)_with_that_sum,_from_the_conduction_edge_eV": {"r²SCAN": 0.79, "HSE06": 0.61, "DD-PBE0": 0.3, "HISS": 0.3, "HSE06, relaxed": 0.58}}, "notes": ["At charge −1, in r²SCAN, the highest filled level lies over the conduction edge or within 0.3 eV of it, so in a larger cell the band may take its electrons.", "At charge −1, the film doesn't go back once the defect is undone, but in r²SCAN stays 0.18 eV over where it began.", "In r²SCAN, HSE06, DD-PBE0, HISS and relaxed HSE06 it's a shallow donor here, unless the ion can leave its site behind, and this form at −1 is at most metastable."], "note_on_the_runs": "A run of rough relaxations has up to four, with the time of all and the steps of the longest.", "run_times": ["rough r²SCAN relaxations of a search, in our DFT code, 37 runs (150 atoms): 57 to 2,129 s each on 4 vCPUs (AMD EPYC, Intel Xeon).", "relaxations with a learned potential, and not DFT (150 atoms): 4 s on one shared H100.", "r²SCAN relaxation and single point, in our DFT code, 4 runs (150 atoms): 148 to 513 s each on 8 vCPUs (AMD EPYC, Intel Xeon).", "single points in HSE06, DD-PBE0, HISS, with the search for lower states, in our DFT code, 2 runs (150 atoms): 37 to 39 s each on one H100.", "HSE06 relaxation and single point, in our DFT code, 2 runs (150 atoms): 20 to 21 s each on one H100.", "r²SCAN force constants by finite differences, in our DFT code, 3 runs (150 atoms): 135 to 299 s each on 8 vCPUs (AMD EPYC, Intel Xeon).", "the molecule F₂ in each method, with its modes, in our DFT code (2 atoms): 143 s on 8 vCPUs (AMD EPYC).", "the molecule O₂ in each method, in our DFT code (2 atoms): 44 s on one H200.", "rough r²SCAN relaxations of a search, in our DFT code (150 atoms): 9 s on one H200.", "r²SCAN relaxation and single point, in our DFT code (150 atoms): 10 s on one H200.", "single points in HSE06, DD-PBE0, HISS, with the search for lower states, in our DFT code (150 atoms): 34 s on one H200.", "HSE06 relaxation and single point, in our DFT code (150 atoms): 20 s on one H200.", "single points in r²SCAN, HSE06, DD-PBE0, HISS, with the search for lower states, in our DFT code (150 atoms): 89 s on one H200.", "single points in HSE06, with the search for lower states, in our DFT code (150 atoms): 38 s on one H200."]}